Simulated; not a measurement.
{"formula": "La2FeGe2", "space_group": "C2/m", "property": "electric field gradients and quadrupole couplings", "method": {"name": "r²SCAN", "program": "dft", "known_error": "In our tests on 74 crystals, none a known magnet or with a U, 83 quadrupole couplings lay typically 10% from the measured ones, but small ones can be far off, and in four salts with nearly degenerate d orbitals Fe's Mössbauer splittings were mostly 1.6 to 3 times too large."}, "notes": ["The gradients are for atoms at rest. Vzz is the tensor's principal value of largest size. A coupling is the size of eQVzz/h, for the isotope's tabulated quadrupole moment Q (Stone, IAEA, INDC(NDS)-0833, 2021). A site's number counts its element's sites in the structure's order.", "The gradients are those of the magnetic state, whose order, uneven filling of the orbitals or slight distortion can give a site a gradient or an asymmetry that the structure's symmetry forbids. Where it makes a site's atoms differ, the largest is given. An NQR line leaves out the hyperfine field of that order, which would split it.", "The remaining notes are on the crystal's structure and ground state.", "r²SCAN puts the magnetic metals Cr, Fe and Co too low in energy beside many of their compounds, so one that has been made can seem unstable, most of all where that element is among its competing phases.", "r²SCAN can give a metal moments that are too large, or that the real one lacks, and can choose the wrong order."], "caution": "Some of these results are doubtful; see the notes after them.", "values": {"sites": {"La1": {"Vzz_1e21_V_per_m2": 6.95, "asymmetry": 0.46, "Vzz_axis": "at 51° to its shortest bond (to Ge)", "isotope": "139La", "quadrupole_coupling_size_MHz": 34.6, "highest_NQR_line_MHz": 7.25}, "La2": {"Vzz_1e21_V_per_m2": -5.82, "asymmetry": 0.17, "Vzz_axis": "towards a neighbouring Ge", "isotope": "139La", "quadrupole_coupling_size_MHz": 29.0, "highest_NQR_line_MHz": 6.19}, "Fe": {"Vzz_1e21_V_per_m2": 1.96, "asymmetry": 1.0}, "Ge1": {"Vzz_1e21_V_per_m2": 7.65, "asymmetry": 0.29, "isotope": "73Ge", "quadrupole_coupling_size_MHz": 36.3, "highest_NQR_line_MHz": 6.0}, "Ge2": {"Vzz_1e21_V_per_m2": 10.3, "asymmetry": 0.43, "isotope": "73Ge", "quadrupole_coupling_size_MHz": 49.0, "highest_NQR_line_MHz": 8.04}}}, "structure": {"cell": {"a": 11.64, "b": 4.362, "c": 10.765, "beta": 118.99}, "sites": [["La", "4i", 0.0014, 0, 0.1666], ["La", "4i", 0.1866, 0, 0.6016], ["Fe", "4i", 0.2831, 0, 0.1326], ["Ge", "4i", 0.3296, 0, 0.9262], ["Ge", "4i", 0.4983, 0, 0.6288]], "relaxed_in": "r²SCAN", "starting_structure": "a guess, made by putting other elements into a structure that a learned potential had relaxed, and scaling its cell"}, "ground_state": {"method": "r²SCAN", "program": "dft", "energy_above_hull_meV_per_atom": 89, "magnetic_order": "antiferromagnetic"}, "notes_on_the_results": {"notes": ["At Fe, Ge1 and Ge2, a coarser mesh of k-points may change the gradient by up to a quarter, or by 0.04 × 10²¹ V/m² where it is small.", "Where the asymmetry is near 1, Vzz's sign and axis say little.", "The remaining notes are on the crystal's structure and ground state.", "In its magnetic order, a distortion strains the crystal by up to 0.3% and shifts atoms by up to 0.03 Å, which is averaged out in the structure that is given."]}, "run_times": {"this_property": ["r²SCAN single point with electric field gradients, 2 runs (20 atoms, spin-polarised): 2.3 min (200 k-points) and 3.0 min (420 k-points) on 16 vCPUs (AMD EPYC)."]}}